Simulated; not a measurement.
{"step": "SiC* → C* + Si*", "face": "Ir(111)", "about": "Part of a survey of atoms and small clusters of C, B, Si and P, some with N or O, which a precursor or co-reactant might leave in the thermal atomic layer deposition of Ir on itself. The slab was cut from the crystal at rev-vdW-DF2's lattice (a = 3.859 Å), and is 11.1 Å thick, with its lowest 67% of atoms held. In rev-vdW-DF2's tests of this slab with Cl, CO and an adatom, a finer k-mesh than the energies' moved an energy of adsorption by up to 0.02 eV (1.0%), a wider cell (where the site was the same) by 0.05 eV (2.3%), and more held layers by 0.06 eV (2.9%), where the percentages are of those energies' mean size.", "method": "Plane-wave PAW DFT in our DFT code. rev-vdW-DF2 made the structures and vibrations, from starts that learned potentials proposed, and r²SCAN+rVV10, optB88-vdW and RPBE are single points on those structures. optB88-vdW is close kin to rev-vdW-DF2, so their agreement shows little, and RPBE has no dispersion, so it binds large fragments too weakly. A star marks what is adsorbed. Each fragment is alone in its cell on a clean face, where a film that grows is crowded and rough. Energies are electronic, with no zero-point energy unless they say so. The slab is Ir96, with its lowest 64 atoms held, in a cell of 1.03 nm² by 25 Å, with a dipole correction. Its k-mesh is 2×2 shifted for structures and 3×3 shifted for energies, which are extrapolated from a Gaussian smearing of 0.2 eV. Each energy had a search for lower electronic states. rev-vdW-DF2's also tested for a magnet, and the other methods have spin only where it found one. Wavenumbers are with the slab held still, so by the reduced mass the stretch of a bond to one of its atoms is too low, by up to about half where that atom is much the lighter. Reactants and products are each at their lowest found, and apart, from runs that aren't among those timed here. Atoms count as bonded within 1.22 times the sum of their covalent radii plus 0.1 Å, and hollows of different stacking aren't told apart.", "search": "The learned potential PET-MAD began 18 scans and 40 guesses with the bonds half made, and refined the lowest, which it also tried at 24 other places. Another learned potential climbed from 32 copies of the lowest tops. DFT tried 2 of the lowest paths, and a lower one may exist. Moves between sites and conformers are taken to be faster than the step. One calculator jumped between all these structures, which is the likely cause of any warning on its trajectory's energy.", "known_errors": ["Against 15 barriers of small molecules on Ru, Rh, Ir and NiAl, derived from measurements (three are those of functionals that match molecular beams, one of them RPBE), the mean absolute error was 0.41 eV (46% of the mean size) in rev-vdW-DF2, 0.50 (55%) in r²SCAN+rVV10, 0.35 (39%) in optB88-vdW and 0.16 (18%) in RPBE. On average rev-vdW-DF2 put the 7 from the gas 0.56 eV (77%) too low, the 5 splittings on the surface 0.29 eV (31%) too low and the 3 recombinations 0.28 eV (22%) too high. In rev-vdW-DF2, 29 differences between them of over 0.2 eV (0.87 on average) were 58% off, and 86% had the right sign. So rev-vdW-DF2 missed our pass mark (0.2 eV and 25%, with differences under 50% off and 85% right in sign). RPBE met it. Trends between faces are barely tested. No measured case had a halogen, a precursor or a large ligand, or was on Mo or a silicide.", "No measured case had B, Si, P, a bare cluster or a C–C scission, and the error in an energy of formation grows with each atom.", "A random 162 steps were searched again on PET-MAD alone, about three times as hard and from another seed. In rev-vdW-DF2 its top was over 0.1 eV lower (about 14% of a typical barrier) in 24, and that much higher in 11. Only 10 of the lower ones were converged saddles that lead to the products, and those were at most 0.5 eV lower.", "As a test of the program alone, VASP made r²SCAN+rVV10 single points on the same structures for 1099 steps of smaller fragments without spin. Its barriers differed from our DFT code's by a mean 0.004 eV (0.6% of their mean size), and by at most 0.03."], "outcome": "The top is a saddle that was converged on DFT's forces, with a negative curvature along its mode. DFT relaxations from its two sides gave the structures before and after it. Those could stop at 0.05 eV/Å, so either may be a shelf and no true minimum.", "top_above_the_reactants_eV": {"rev-vdW-DF2": 0.21, "r²SCAN+rVV10": 0.23, "optB88-vdW": 0.2, "RPBE": 0.24, "range": "0.04 eV, 18% of their mean size (0.03 eV without RPBE)"}, "reaction_energy_eV": {"rev-vdW-DF2": -0.57, "r²SCAN+rVV10": -0.71, "optB88-vdW": -0.56, "RPBE": -0.49, "range": "0.22 eV, 38% of their mean size (0.15 eV without RPBE)", "signs": "agree"}, "rates": {"about": "By transition-state theory, at kT/h over the highest in free energy of the top and the two sides, with no tunnelling, diffusion or count of equivalent paths. Where two fragments meet, a constant is per site, and is to be multiplied by both coverages. The adsorbate's atoms vibrate harmonically on a rigid slab, with imaginary modes and those under 50 cm⁻¹ raised to that, which understates the entropy of what is loosely bound.", "°C": [200, 300, 400], "forward": {"rev-vdW-DF2_zero_point_change_to_the_top_eV": -0.01, "rev-vdW-DF2_prefactor_over_the_top_at_300_°C_per_s": "2.4e+12", "log10_rate_constant_per_s": {"rev-vdW-DF2": [10.3, 10.6, 10.9], "r²SCAN+rVV10": [10.0, 10.4, 10.7], "optB88-vdW": [10.4, 10.7, 11.0], "RPBE": [10.0, 10.4, 10.7], "range": [0.4, 0.3, 0.3], "range_without_RPBE": [0.4, 0.3, 0.3]}}, "backward": {"rev-vdW-DF2_zero_point_change_to_the_top_eV": -0.02, "rev-vdW-DF2_prefactor_over_the_top_at_300_°C_per_s": "6.1e+12", "log10_rate_constant_per_s": {"rev-vdW-DF2": [4.8, 6.2, 7.2], "r²SCAN+rVV10": [3.0, 4.7, 6.0], "optB88-vdW": [4.9, 6.3, 7.3], "RPBE": [5.2, 6.6, 7.5], "range": [2.2, 1.9, 1.5], "range_without_RPBE": [1.9, 1.6, 1.3]}}}, "in_rev-vdW-DF2": {"apart": {"SiC*": "C to 3 Ir; Si to 3 Ir", "C*": "C to 3 Ir", "Si*": "Si to 3 Ir"}, "along_the_path": {"before": {"eV_against_the_top_on_the_structures_mesh": -0.21, "parting_C1–Si2_Å": 1.95, "bonded": "C to 3 Ir; Si to 3 Ir"}, "top": {"eV_against_the_top_on_the_structures_mesh": 0.0, "parting_C1–Si2_Å": 2.35, "bonded": "C to 3 Ir; Si to 2 Ir"}, "after": {"eV_against_the_top_on_the_structures_mesh": -0.51, "parting_C1–Si2_Å": 3.14, "bonded": "C to 3 Ir; Si to 3 Ir"}}, "at_the_top": {"bonds_to_the_slab_Å": {"C1–Ir(s)": [1.95, 1.95, 2.02], "Si2–Ir(s)": [2.35, 2.4]}, "own_bonds_Å": {"C1–Si2": 2.35}, "bader_charge_e": 0.35, "bader_charges_e": {"C1": -0.58, "Si2": 0.94}, "work_function_eV": {"clean": 5.75, "with_it": 5.58}, "d_band_centre_of_the_bonded_atoms_when_clean_eV": -2.13, "largest_move_of_a_slab_atom_Å": 0.13, "wavenumbers_cm-1": "147i 207 320 454 510 550", "structure_Å": "C1 0.00 0.00 1.16; Si2 -1.41 1.70 1.97; Ir(s) -1.42 -0.78 0.08; Ir(s) 0.06 1.70 0.06; Ir(s) 1.44 -0.77 0.10; Ir(s) -2.79 1.64 0.07"}}, "run_times": ["a search for a fragment's poses with the learned potential PET-MAD (98 atoms): 132 s on 16 vCPUs (AMD EPYC).", "a search for a step's saddles with the learned potential PET-MAD (98 atoms): 521 s on 16 vCPUs (AMD EPYC).", "rev-vdW-DF2 search for a saddle and its ends in our DFT code, with the learned potential PET-MAD choosing the steps (98 atoms): 639 s on 16 vCPUs (AMD EPYC).", "rev-vdW-DF2 relaxation of a slab in our DFT code (96 atoms): 58 s on 16 vCPUs (AMD EPYC).", "rev-vdW-DF2 single point on a slab in our DFT code, with a search for lower electronic states, 3 runs (96 to 98 atoms): 31 to 672 s each on 16 vCPUs (AMD EPYC).", "r²SCAN+rVV10 single point on a slab in our DFT code, with a search for lower electronic states, 2 runs (96 to 98 atoms): 200 to 213 s each on 16 vCPUs (AMD EPYC).", "optB88-vdW single point on a slab in our DFT code, with a search for lower electronic states, 2 runs (96 to 98 atoms): 49 to 130 s each on 16 vCPUs (AMD EPYC, Intel Xeon).", "RPBE single point on a slab in our DFT code, with a search for lower electronic states, 2 runs (96 to 98 atoms): 59 to 61 s each on 16 vCPUs (AMD EPYC).", "searches for saddles and their ends with a learned potential, and not DFT (98 atoms): 15 s on one shared H100.", "rev-vdW-DF2 force constants of an adsorbate by finite differences in our DFT code (98 atoms): 294 s on 16 vCPUs (AMD EPYC)."]}